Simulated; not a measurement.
{"formula": "CaRuIrGa2", "space_group": "P4/nmm", "property": "electric field gradients and quadrupole couplings", "method": {"name": "r²SCAN", "program": "dft", "known_error": "These runs use the DFT code's usual PAW data, as the ground state did."}, "notes": ["The gradients are for atoms at rest. Vzz is the tensor's principal value of largest size. A coupling is the size of eQVzz/h, for the isotope's tabulated quadrupole moment Q (Stone, IAEA, INDC(NDS)-0833, 2021). A site's number counts its element's sites in the structure's order.", "Spin–orbit coupling is left out, which can move the gradients at and beside Ir. In our tests it moved some heavy elements' by next to nothing, and Bi's in Bi₂Se₃ by over half.", "The gradients are those of the magnetic state, whose order, uneven filling of the orbitals or slight distortion can give a site a gradient or an asymmetry that the structure's symmetry forbids. Where it makes a site's atoms differ, the largest is given. An NQR line leaves out the hyperfine field of that order, which would split it.", "The remaining notes are on the crystal's structure and ground state.", "The magnetic orders were compared without spin–orbit coupling, which is strong on Ru, and can change which is lowest.", "r²SCAN can give a metal moments that are too large, or that the real one lacks, and can choose the wrong order."], "caution": "Some of these results are doubtful; see the notes after them.", "structure": {"origin_choice": 2, "cell": {"a": 4.083, "c": 10.837}, "sites": [["Ca", "2c", 0.25, 0.25, 0.2492], ["Ru", "2a", 0.75, 0.25, 0], ["Ir", "2c", 0.25, 0.25, 0.6327], ["Ga", "2b", 0.75, 0.25, 0.5], ["Ga", "2c", 0.25, 0.25, 0.862]], "relaxed_in": "r²SCAN", "starting_structure": "a calculated one from the Open Quantum Materials Database"}, "values": {"sites": {"Ca": {"Vzz_1e21_V_per_m2": 1.02, "asymmetry": 0.0, "isotope": "43Ca", "quadrupole_coupling_size_MHz": 1.01, "highest_NQR_line_MHz": 0.216}, "Ru": {"Vzz_1e21_V_per_m2": 1.31, "asymmetry": 0.0, "isotope": "101Ru", "quadrupole_coupling_size_MHz": 14.6, "highest_NQR_line_MHz": 4.38}, "Ir": {"Vzz_1e21_V_per_m2": -14.5, "asymmetry": 0.0, "Vzz_axis": "along c (towards a neighbouring Ga)", "isotope": "191Ir", "quadrupole_coupling_size_MHz": 286, "highest_NQR_line_MHz": 143}, "Ga1": {"Vzz_1e21_V_per_m2": -1.29, "asymmetry": 0.0, "isotope": "69Ga", "quadrupole_coupling_size_MHz": 5.34, "highest_NQR_line_MHz": 2.67}, "Ga2": {"Vzz_1e21_V_per_m2": -5.78, "asymmetry": 0.0, "isotope": "69Ga", "quadrupole_coupling_size_MHz": 23.9, "highest_NQR_line_MHz": 12.0}}}, "ground_state": {"method": "r²SCAN", "program": "dft", "energy_above_hull_meV_per_atom": 83, "magnetic_order": "ferromagnetic", "kind_of_order_is_decided_in_this_method": false}, "notes_on_the_results": {"notes": ["By Löwdin's projections in the DFT code, Ir's d orbitals hold 8.25 electrons, and dxy + dx²−y² − (dxz + dyz)/2 − dz² is +0.09, with z along the axis of Vzz. These counts move charge from anions to cations, so they compare only between sites with like neighbours, and to about 0.03 electron. A positive imbalance makes Vzz more positive, but uneven p orbitals, which aren't counted, often outweigh it.", "The gradient at Ir is less sure than the known error says.", "At Ca, Ru, Ga1 and Ga2, a coarser mesh of k-points may change the gradient by up to a quarter, or by 0.04 × 10²¹ V/m² where it is small.", "The remaining notes are on the crystal's structure and ground state.", "The magnetic order is undecided, since the lowest states are too close to rank with confidence."]}, "run_times": {"this_property": ["r²SCAN single point with electric field gradients (10 atoms, 2,250 k-points, spin-polarised): 44 s on 16 vCPUs (Intel Xeon).", "r²SCAN single point with electric field gradients on a coarser k-mesh as a check (10 atoms, 968 k-points, spin-polarised): 2.5 min on 4 vCPUs (Intel Xeon).", "r²SCAN single point (10 atoms, 576 k-points, spin-polarised): 41 s on 16 vCPUs (Intel Xeon).", "Together these used 33 vCPU-minutes."]}}